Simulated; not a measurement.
{"formula": "VMo2Si", "space_group": "P4_2/mmc", "property": "optical response and colour of a metal", "method": {"name": "r²SCAN", "program": "dft", "known_error": "In our tests on 21 metals, its reflectance near 633 nm missed the measured one by 4 percentage points in the median, but by 19 to 28 in copper, TiN and AuAl₂, and in an earlier test by 38 in VN."}, "notes": ["The spectrum is that of independent particles, without local fields or spin–orbit coupling. The free electrons' damping isn't calculated, but taken as 0.1 eV. The transitions between bands are smeared by 0.1 eV, and their lifetimes, which would smooth peaks and dips, are left out.", "A reflectance is a flat surface's at normal incidence, and the colour is that of its mirror reflection in daylight. They and ε are means over polarisations. The film is free-standing and has that mean ε, and the sunlight is AM1.5G. The sphere is far smaller than the wavelength, and a value for a range is a mean over photon energy.", "The lowest plasmon is taken as the first energy at which ε₁ rises through zero with an ε₂ under 2, or under 5 if that zero is sharp. The strongest peak of energy loss can lie far higher. Over 8 eV ε₁ often grazes zero, so the plasmon can be many eV wide, and another zero could have counted. Its energy hasn't been tested against measurement."], "caution": "The crystal's structure or ground state is in some doubt; see the notes after the results.", "values": {"unscreened_plasma_energy_of_free_electrons_eV": 4.52, "least_unscreened_plasma_energy_over_polarisations_eV": 4.25, "polarisation_of_plasmon_and_onset": "none, as they are those of the mean ε", "lowest_plasmon_eV": 22.02, "interband_onset_eV": null, "reflectance_percent": {"450 nm": 57, "550 nm": 61, "633 nm": 63, "650 nm": 63}, "permittivity_at_633_nm": {"ε1": 3.5, "ε2": 39}, "interband_ε2": {"0.5 eV": 55, "0.75 eV": 47, "1 eV": 42, "1.25 eV": 38, "1.5 eV": 41, "2 eV": 38, "3 eV": 25, "5 eV": 11}, "colour_CIELAB": {"L*": 82, "a*": 0, "b*": 3, "C*": 3}, "sunlight_absorbed_by_an_opaque_piece_percent": 38, "daylight_through_a_10_nm_film_percent": 12, "width_of_hyperbolic_range_eV": 0.0, "absorption_of_a_small_sphere_in_water_um2_per_um3": {"400 to 700 nm": 8.7, "700 to 1350 nm": 3.1}, "mean_interband_ε2_from_800_to_2500_nm": 44}, "structure": {"cell": {"a": 4.858, "c": 4.747}, "sites": [["V", "2e", 0, 0, 0.25], ["Mo", "4k", 0.2487, 0.5, 0.5], ["Si", "2c", 0, 0.5, 0]], "relaxed_in": "r²SCAN", "starting_structure": "a calculated one from the Open Quantum Materials Database"}, "ground_state": {"method": "r²SCAN", "program": "dft", "energy_above_hull_meV_per_atom": 30, "magnetic_order": "none"}, "notes_on_the_results": {"notes": ["The free electrons' plasma energy is 4.52 eV (4.7 across c and 4.3 along c). The mean ε₁ first rises through zero at 0.72 eV, but with an ε₂ of 52 that is too damped to count as a plasmon. The lowest zero that is sharp, or has little loss, is the plasmon at 22.02 eV.", "The mean ε₂ of the transitions between bands is already over 1 at 0.3 eV, the lowest energy that is looked at, so no onset is given. A clear window, in which it stays under 1 just above the plasmon, is looked for only where the plasmon lies under 5 eV.", "At 633 nm, by axis, ε is 5.9 + 40i across c and −1.3 + 37i along c.", "The absorption of a small sphere of it in water has no strong, clear peak between 0.5 and 5 eV, but rises to 48 μm² per μm³ by 5 eV. The sphere's plasmon needs ε₁ near −3.5 and a small ε₂.", "From 2.62 eV to 3.30 eV, ε₁ is negative for one polarisation and positive for another, and that is the widest of several such stretches. But to count as hyperbolic it has to be larger in size than ε₂ in both, and no such range is 0.05 eV wide. Within that stretch it comes nearest at 3.16 eV, where ε is −2.5 + 26i across c and 2.4 + 26i along c.", "The remaining notes are on the crystal's structure and ground state.", "The crystal lies 30 meV per atom above another structure of this formula, one from OQMD in space group Ama2."]}, "run_times": {"this_property": ["r²SCAN single point with independent-particle optics (8 atoms, 588 k-points, 294-point k-mesh for the optics, 114 bands, k·p interpolation between the k-points): 1.8 min on 4 vCPUs (Intel Xeon)."]}}